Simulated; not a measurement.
{"formula": "AsS", "space_group": "P2_12_12_1", "property": "spin–orbit splittings at the band edges", "method": {"name": "r²SCAN with spin–orbit coupling", "program": "dft", "known_error": "In our tests on 11 semiconductors with no atom heavier than tellurium, r²SCAN's split-off energies were typically 5% under the measured ones (in Carrier and Wei, arXiv:cond-mat/0403409), while its gaps are usually too narrow, and its spin splittings have had only one test against measurement (Sakano et al., arXiv:1205.3005)."}, "notes": ["The bands, and so the gap, were made self-consistent with spin–orbit coupling, with no atom moved.", "Coordinates of k are in the reciprocal axes of the conventional cell.", "The remaining notes are on the crystal's structure and ground state.", "The gap in r²SCAN+rVV10 is typically 20 to 30% too narrow, by our tests."], "caution": "The crystal's structure or ground state is in some doubt; see the notes after the results.", "structure": {"cell": {"a": 5.505, "b": 8.375, "c": 9.6}, "sites": [["As", "4a", 0.152, 0.1911, 0.2017], ["As", "4a", 0.25, 0.7939, 0.2291], ["S", "4a", 0.2269, 0.0102, 0.3728], ["S", "4a", 0.2045, 0.6028, 0.3892]], "relaxed_in": "r²SCAN+rVV10", "starting_structure": "a calculated one from the Alexandria database"}, "values": {"r²SCAN_gap_without_the_coupling_eV": 1.88, "r²SCAN_gap_with_the_coupling_eV": 1.86, "valence_top_at": "near k = (0, 0, 0.25)", "conduction_bottom_at": "near k = (0, 0.25, 0)", "valence_spin_splitting_meV": 16, "conduction_spin_splitting_meV": 25}, "measured": ["Measured on AsS (P21/c): band gap 2.4 eV (single crystal, photoconductivity threshold).", "Measured on As4S4 (α-realgar, P21/c): band gap 2.4 eV.", "Measured on As4S4 (realgar, P21/c): optical gap 2.4 eV (photoconductivity)."], "ground_state": {"method": "r²SCAN+rVV10", "program": "dft", "energy_above_hull_meV_per_atom": 122, "magnetic_order": "none"}, "notes_on_the_results": {"notes": ["Without the coupling, neither edge is a threefold level that lies clear of the other bands, so no split-off energy is given.", "Spins at the valence edge: the band's two branches lie 16 meV apart. The edge lies 0.162 Å⁻¹ from Γ, where time reversal makes them meet, and 26 meV higher than the band there. That is more than the splitting, so the edge has been moved by something else, and no linear coefficient describes it. Close to Γ the band's branches part by 2αk, with α of 0.07 eV Å along [0 0 1] and 0.05 across it, which doesn't count as the edge's.", "Spins at the conduction edge: the band's two branches lie 25 meV apart. The edge lies 0.188 Å⁻¹ from Γ, where time reversal makes them meet, and 37 meV lower than the band there. That is more than the splitting, so the edge has been moved by something else, and no linear coefficient describes it. Close to Γ the band's branches part by 2αk, with α of 0.18 eV Å along [1 0 0], 0.14 along [0 1 0], and next to nothing at right angles to both, which doesn't count as the edge's.", "The remaining notes are on the crystal's structure and ground state.", "The crystal's relaxation moved far from the starting structure.", "The crystal lies 122 meV per atom above another structure of this formula, a measured one (COD 4102905) in space group P2_1/c, made of separate As₄S₄ molecules."]}, "run_times": {"this_property": ["r²SCAN single point, 2 runs (16 atoms): 11 s (24 k-points) and 32 s (90 k-points) on 4 vCPUs (AMD EPYC).", "r²SCAN single point with band energies (16 atoms, 24 k-points, bands at 37 k-points): 11 s on 16 vCPUs (AMD EPYC).", "r²SCAN single point with band energies (16 atoms, 24 k-points, bands at 25 k-points): 18 s on 4 vCPUs (AMD EPYC).", "r²SCAN+SOC single point with band energies (16 atoms, 24 k-points, with a search for the band edges over many further k-points): 96 s on 16 vCPUs (AMD EPYC).", "Together these used 33 vCPU-minutes."]}}